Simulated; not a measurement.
{"formula": "CaAgO2", "space_group": "Cmme", "property": "surface energy and work function", "of": {"face": "(1 1 0)", "termination": "half a plane of CaAg, with 2 O at 1.37 Å beneath it as cut"}, "method": {"name": "r²SCAN on a slab", "program": "dft", "known_error": "In our r²SCAN tests, work functions were 0.2 eV too low on average and up to 0.7 (37 faces of 16 crystals), and five elements' mean surface energies within 21% of measurement; compounds' are untested."}, "notes": ["The surface stress is rough: in our test on one face of a metal, it went from 0.8 to 1.9 N/m with the mesh and the thickness.", "The cut leaves half of one plane on each side, and a face that ends in a whole plane can have very different values.", "The slab is bare and stoichiometric. A learned potential (PET-OMat) chose its cut and starting positions, from which r²SCAN relaxed it, with its middle held. A reconstruction may have been missed, and no other thickness was tried."], "caution": "Some of these results are doubtful; see the notes after them.", "values": {"surface_energy_J_per_m2": 1.32, "work_function_eV": 2.74, "tensile_surface_stress_averaged_over_directions_N_per_m": -0.2, "outer_atoms_move_out_from_slab_middle_A": {"Ag": -0.58, "Ca": -0.34}}, "structure": {"cell": {"a": 6.842, "b": 9.106, "c": 3.406}, "sites": [["Ag", "4e", 0.25, 0.25, 0], ["Ca", "4d", 0, 0, 0.5], ["O", "4a", 0.25, 0, 0], ["O", "4g", 0, 0.25, 0.3654]], "relaxed_in": "r²SCAN", "starting_structure": "a calculated one from the Materials Project", "slab": {"atoms": 48, "thickness_A": 16.4, "surface_cell": {"a": 6.64, "b": 6.64, "gamma": 61.8}}}, "ground_state": {"method": "r²SCAN", "program": "dft", "energy_above_hull_meV_per_atom": 6, "magnetic_order": "none"}, "notes_on_the_results": {"notes": ["Relaxing forms new Ag–O bonds of 2.04 Å in place of severed ones.", "It moves Ag atoms by up to 1.9 Å, so the values are of a face that has rearranged, and may no longer end as it was cut.", "The cut breaks 15.5 Ca–O (2.32 to 2.41 Å) and 10.3 Ag–O (2.12 to 2.28 Å) bonds per nm², besides 5.2 Ag–O (2.76 Å) contacts, for the two new faces together.", "The remaining notes are on the crystal's structure and ground state.", "The crystal lies 6 meV per atom above another structure of this formula, one built by analogy with a form of SrAgO₂, in space group C2/m.", "By the formula's charges, there are holes on its Ag or its anions, which r²SCAN may spread too far. So the real crystal may have moments or a gap, as most other salts with such holes do in our calculations."]}, "run_times": {"this_property": ["The learned potential PET-OMat, first guess at the structure, which DFT may not use (8 atoms): 12 s on 4 vCPUs (AMD EPYC).", "The learned potential PET-OMat, screening and relaxations of candidate slabs, 3 runs (at most 112 atoms): from 29 s (1 face) to 3.2 min (13 faces) on 16 vCPUs (Intel Xeon), summing to 4.4 min.", "r²SCAN relaxation in a fixed cell, 3 runs (cell with vacuum): from 26 s (24 atoms, 66 k-points, 5 steps) to 81 s (48 atoms, 36 k-points, 5 steps) on 16 vCPUs (Intel Xeon), summing to 3.0 min.", "r²SCAN single point, 6 runs: from 18 s (8 atoms, 2,187 k-points) to 2.0 min (40 atoms, 81 k-points, cell with vacuum) on 16 vCPUs (Intel Xeon), summing to 5.7 min.", "Together these used 3.5 vCPU-hours.", "These runs were for 3 cuts of its faces together."]}}